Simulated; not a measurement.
{"formula": "NiPtSi2", "space_group": "P2_1/m", "property": "electron–phonon coupling and superconductivity", "method": {"name": "Harmonic phonons and their coupling to the electrons by linear response in PBEsol, with spin–orbit coupling, and then the isotropic Eliashberg equations, with an assumed μ* of 0.13, the conventional value (arXiv:cond-mat/9604124), which we take at the phonons' root mean square energy", "program": "dft", "known_error": "In our tests on 11 heavy superconductors it gave 0.4 to 3.4 times the measured transition temperatures, and typically 0.8 times."}, "notes": ["The mesh of phonons stands for a supercell 12 Å wide. The electrons' smearing of 0.4 eV, with which the phonons were calculated, can hide a weak charge-density wave. For the sums over the Fermi surface, the phonons and their coupling were interpolated onto a much denser mesh.", "In our test, V and two compounds of Ni got three to five times their measured transitions, and other crystals that are rich in V, Cr or Ni may too.", "A transition temperature of zero means that none was found down to 0.1 K.", "Our own script gets the gap at 0 K, which is Δ and not 2Δ, from the isotropic transition by Mitrović's fit, the coherence length from that gap, and the penetration depth from λ and the plasma energy, as means over directions for a crystal without defects.", "It's in PBEsol since the DFT code's linear response in r²SCAN doesn't take spin–orbit coupling."], "caution": "Some of these results are doubtful; see the notes after them.", "structure": {"cell": {"a": 5.298, "b": 3.489, "c": 5.858, "beta": 90.32}, "sites": [["Ni", "2e", 0.0045, 0.25, 0.3078], ["Pt", "2e", 0.5011, 0.25, 0.1994], ["Si", "2e", 0.1608, 0.25, 0.918], ["Si", "2e", 0.7023, 0.25, 0.5812]], "relaxed_in": "r²SCAN", "starting_structure": "an ordered model of a disordered alloy, made by putting other elements into a structure from the Materials Project or the Crystallography Open Database and relaxing it with the learned potential PET-OMat"}, "values": {"electron_phonon_coupling_lambda": 0.39, "lambda_by_the_element_that_moves": {"Ni": 0.13, "Pt": 0.14, "Si": 0.13}, "three_lowest_branches_share_of_lambda_percent": 21, "most_strongly_coupled_share_of_the_zone_that_gives_half_of_lambda_percent": 39, "superconducting_temperature_K": 0.3, "superconducting_temperature_at_other_mu_star_K": {"0.10": 0.73, "0.16": 0}, "superconducting_temperature_anisotropic_K": 0.35, "superconducting_temperature_by_mcmillans_formula_K": 0.36, "superconducting_temperature_by_allen_and_dynes_formula_K": 0.36, "superconducting_gap_meV": 0.045, "london_penetration_depth_nm": 51, "coherence_length_nm": 1700, "sommerfeld_coefficient_with_phonon_enhancement_mJ_per_K2_per_mol_of_formula_units": 5.5, "states_of_both_spins_at_fermi_level_per_eV_per_atom": 0.42, "plasma_energy_eV": 4.5, "root_mean_square_fermi_speed_1e6_m_per_s": 0.5, "coupling_weighted_logarithmic_mean_phonon_energy_meV": 19, "coupling_weighted_root_mean_square_phonon_energy_meV": 25, "lambda_times_mean_square_phonon_energy_meV2": 250, "phonon_energy_below_which_half_of_lambda_lies_meV": 18, "highest_phonon_energy_meV": 53}, "ground_state": {"method": "r²SCAN", "program": "dft", "energy_above_hull_meV_per_atom": 0, "magnetic_order": "none"}, "notes_on_the_results": {"notes": ["The values aren't for the structure given, but for the one to which it relaxes again in PBEsol without spin–orbit coupling, where its volume is 1.0% smaller.", "The density of states is averaged over much less than 0.1 eV, and a mean over that range differs from it.", "The anisotropic transition temperature is from equations that let the gap vary over the Fermi surface, and follow the density of states away from the Fermi level. At a quarter of that temperature, the middle 90% of the states at the Fermi level have gaps of 0.039 to 0.070 meV, a spread of 62% of their mean. With a transition under 1 K, that spread is unsure, and isn't among the values.", "With an eighth of the points on the mesh for the Fermi surface, λ comes out 11% lower, and the transition 0.2 K lower. The density of states on the mesh for the Fermi surface is 5% above the converged one, so λ is probably about as much too high. The figure that is given for the states at the Fermi level is the converged one, and not the mesh's. The phonons' own mesh wasn't refined. At q = (0, 0, 0.5), q = (0, 0.5, 0), q = (0.5, 0, 0), q = (0.5, 0, −0.5), q = (0.5, 0.5, 0) and q = (0.5, 0.5, −0.5) in the reciprocal axes of the cell that is given, where a distortion would double the primitive cell, the phonons are merely interpolated, so an instability there could be missed.", "The Fermi level lies on a narrow peak, where the density of states is 29% above its mean over about 0.2 eV either way. The smeared phonons don't feel that peak, and scattering would wash it out, so λ may be too high."]}, "run_times": {"this_property": ["PBEsol single point, 2 runs (8 atoms): 6 s (90 k-points) and 18 s (800 k-points) on 4 vCPUs (AMD EPYC).", "PBEsol relaxation (8 atoms, 350 k-points, 6 steps): 8 s on 16 vCPUs (AMD EPYC).", "PBEsol+SOC DFPT electron–phonon coupling with its ground state, Boltzmann resistivity and Eliashberg equations (8 atoms, 486 k-points, 18-point q-mesh, 9,216-point fine k- and q-mesh): 13 h on 60 vCPUs (Intel Xeon).", "Together these used 783 vCPU-hours."]}}